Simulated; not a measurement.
{"formula": "Ba6MgIn2", "space_group": "C2/m", "property": "electric field gradients and quadrupole couplings", "method": {"name": "r²SCAN", "program": "dft", "known_error": "These runs use the DFT code's usual PAW data, as the ground state did."}, "notes": ["The gradients are for atoms at rest. Vzz is the tensor's principal value of largest size. A coupling is the size of eQVzz/h, for the isotope's tabulated quadrupole moment Q (Stone, IAEA, INDC(NDS)-0833, 2021). A site's number counts its element's sites in the structure's order.", "Spin–orbit coupling is left out, which can move the gradients at and beside In. In our tests it moved some heavy elements' by next to nothing, and Bi's in Bi₂Se₃ by over half.", "The gradients are those of the magnetic state, whose order, uneven filling of the orbitals or slight distortion can give a site a gradient or an asymmetry that the structure's symmetry forbids. Where it makes a site's atoms differ, the largest is given. An NQR line leaves out the hyperfine field of that order, which would split it."], "caution": "Some of these results are doubtful; see the notes after them.", "structure": {"cell": {"a": 9.288, "b": 10.819, "c": 9.309, "beta": 111.43}, "sites": [["Ba", "4i", 0.1875, 0, 0.454], ["Ba", "8j", 0.0618, 0.3112, 0.8084], ["Mg", "2a", 0, 0, 0], ["In", "4i", 0.2217, 0, 0.8419]], "relaxed_in": "r²SCAN", "starting_structure": "a calculated one from the Alexandria database"}, "values": {"sites": {"Ba1": {"Vzz_1e21_V_per_m2": -9.24, "asymmetry": 0.05, "isotope": "137Ba", "quadrupole_coupling_size_MHz": 52.7, "highest_NQR_line_MHz": 26.4}, "Ba2": {"Vzz_1e21_V_per_m2": -7.43, "asymmetry": 0.96, "isotope": "137Ba", "quadrupole_coupling_size_MHz": 42.4, "highest_NQR_line_MHz": 24.2}, "Mg": {"Vzz_1e21_V_per_m2": -1.85, "asymmetry": 0.0, "isotope": "25Mg", "quadrupole_coupling_size_MHz": 8.88, "highest_NQR_line_MHz": 2.66}, "In": {"Vzz_1e21_V_per_m2": -5.11, "asymmetry": 0.45, "Vzz_axis": "at 62° to its shortest bond (to Mg)", "isotope": "115In", "quadrupole_coupling_size_MHz": 95.3, "highest_NQR_line_MHz": 15.6}}}, "ground_state": {"method": "r²SCAN", "program": "dft", "energy_above_hull_meV_per_atom": null, "magnetic_order": "ferromagnetic", "kind_of_order_is_decided_in_this_method": false}, "notes_on_the_results": {"notes": ["At Ba1, Ba2 and Mg, a coarser mesh of k-points may change the gradient by up to a quarter, or by 0.04 × 10²¹ V/m² where it is small.", "Where the asymmetry is near 1, Vzz's sign and axis say little.", "The remaining notes are on the crystal's structure and ground state.", "DFT often gives a metal weak moments that the real one lacks, so this one's may not be real.", "We don't give the energy above the hull, which is in doubt."]}, "run_times": {"this_property": ["r²SCAN single point with electric field gradients (9 atoms, 1,024 k-points, spin-polarised): 2.9 min on 16 vCPUs (Intel Xeon).", "r²SCAN single point with electric field gradients on a coarser k-mesh as a check (9 atoms, 432 k-points, spin-polarised): 96 s on 16 vCPUs (Intel Xeon).", "Together these used 72 vCPU-minutes."]}}